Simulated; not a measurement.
{"formula": "La4NiAl3O12", "space_group": "I4/mmm", "property": "magnetic ordering temperature, exchange couplings and magnons", "method": {"name": "r²SCAN+U (U = 2.4 eV on Ni) fit to collinear orders' energies, with a classical Monte Carlo", "program": "The DFT code and UppASD 6.0.2", "known_error": "On oxides and fluorides with a U it was mostly too low, and came within a quarter of the measured ordering temperature for 7 of 9 in our first test but only 1 of 11 in a second, where it gave 0.1 to 2 times the measured one, and it was far too high for a ferromagnetic iodide."}, "notes": ["These values belong to the calculated collinear order, which may well not be the real one, and another order would have others.", "The couplings are from the energies of collinear orders, with the relaxed crystal held. 12 runs were made, in cells of up to 80 atoms. The k-meshes have 24 to 48 points.", "The Curie–Weiss temperature is much rougher than an ordering temperature, and can have the wrong sign where couplings compete.", "With the same couplings, quantum spins S would have mean-field and Curie–Weiss temperatures (S + 1)/S times as large as these classical ones.", "With a U the couplings and magnons may still be too strong. Classical spins order too low, which can hide that in the temperature.", "The remaining notes are on the crystal's structure and ground state.", "In our tests on oxides, the gap in r²SCAN with a U missed measured ones by 0.5 eV on average, and was about as often too wide as too narrow.", "r²SCAN+U can choose the wrong magnetic order, or give one to a crystal that really has none.", "With a U, an order of the d orbitals can distort a crystal far more than it really does."], "caution": "Some of these results are doubtful; see the notes after them.", "values": {"neel_temperature_K": null}, "structure": {"cell": {"a": 7.637, "c": 7.517}, "sites": [["La", "8f", 0.25, 0.25, 0.25], ["Ni", "2a", 0, 0, 0], ["Al", "2b", 0, 0, 0.5], ["Al", "4c", 0, 0.5, 0], ["O", "4d", 0, 0.5, 0.25], ["O", "4e", 0, 0, 0.2464], ["O", "8i", 0.2571, 0, 0], ["O", "8j", 0.253, 0.5, 0]], "relaxed_in": "r²SCAN+U (U = 2.4 eV on Ni)", "starting_structure": "a calculated one from the Alexandria database"}, "ground_state": {"method": "r²SCAN+U", "program": "dft", "energy_above_hull_meV_per_atom": 34, "magnetic_order": "antiferromagnetic", "kind_of_order_is_decided_in_this_method": false}, "notes_on_the_results": {"notes": ["The fit is too poor for any of the figures below to be given as a value. Such a misfit comes from couplings of more than two spins, from orbitals that are filled differently in different orders, or from longer couplings than could be fitted.", "They are fitted to E = −Σ J e·e over pairs of unit vectors, so a positive J favours parallel spins. There are 3 couplings, out to 7.6 Å, which take in those of longer bonds. Of the couplings, 2 are too small to tell from none, and taken as none. The fit misses the energies by 0.11 meV per spin, where those energies span 0.39 meV per spin. The spins are Ni 1.0 μB, by the orders' net moments.", "The chief couplings in meV, each with the first atom's number of such neighbours and how their spins lie: Ni–Ni −0.04 (8 at 6.58 Å, opposed).", "All of one atom's couplings add up to: Ni +0.29 meV. In such a sum each counts as positive where it favours this order. In the model, parallel spins lie 0.29 meV per spin above this order, with the structure held.", "In the model this order is stable against every small turn, so no spiral, canting or other order lies lower.", "In a classical Monte Carlo (UppASD) it orders at 0.86 K, against 1.1 K in mean field. The Curie–Weiss temperature is −1.1 K for these classical spins.", "Magnons, by UppASD's linear spin-wave theory without anisotropy: their band is 0.58 meV wide, and long waves travel at 0.33 km/s.", "The remaining notes are on the crystal's structure and ground state.", "The crystal's relaxation began in space group Im-3m with 20 atoms in the primitive cell, and didn't keep that symmetry.", "The magnetic order is undecided, since the lowest states are too close to rank with confidence."]}, "run_times": {"this_property": ["r²SCAN+U single point, 12 runs (spin-polarised): from 14 s (40 atoms, 48 k-points) to 50 s (80 atoms, 24 k-points) on 16 vCPUs (AMD EPYC), summing to 6.2 min.", "UppASD, classical Heisenberg Monte Carlo temperature scan with the model's ground state and spin waves (2 spins and 8 couplings per cell, supercells of some thousands of spins): 23 s on 16 vCPUs (AMD EPYC).", "Together these used 1.8 vCPU-hours."]}}